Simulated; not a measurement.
{"formula": "Ba6RhP2I3", "space_group": "C2/m", "property": "refractive index and optical absorption", "method": {"name": "r²SCAN+rVV10 by independent particles, moved to HSE06's gap, without excitons, local fields, phonons or spin–orbit coupling", "program": "dft", "known_error": "In our tests on 54 crystals with direct gaps over 1.2 eV, it missed the refractive index measured below the gap by 3% on average, while Abbe numbers were about a quarter too high, and absorption near the edge was often only half the measured."}, "notes": ["If p, d or f levels of I form a band edge, spin–orbit coupling mixes them, which can brighten a weak or forbidden transition, though not one that parity forbids.", "The onsets share the error of HSE06's gap. In our tests on 13 compounds of Ru, Rh or Os without moments, to which it gave under 2.3 eV, HSE06's gap was always wider than the measured one, by 0.35 eV on average.", "Coordinates of k are in the reciprocal axes of the conventional cell.", "The remaining notes are on the crystal's structure and ground state.", "In our tests on compounds of Rh, Ir, Pd, Pt or Au with oxygen or a halogen, the gap in r²SCAN+rVV10 was typically 30 to 50% narrower than HSE06's, which may itself be too wide."], "caution": "Some of these results are doubtful; see the notes after them.", "values": {"refractive_index_at_long_wavelengths": 2.61, "electronic_permittivity": 6.81, "refractive_index_at_589_nm": 3.49, "refractive_index_at_589_nm_by_polarisation": {"nearly perpendicular to the ab plane": 3.32, "at 4° from a": 3.57, "along b": 3.58}, "birefringence_at_long_wavelengths": 0.081, "birefringence_at_589_nm": 0.262, "abbe_number": null, "onset_of_direct_absorption_at_1_per_μm_eV": 2.02, "onset_above_band_gap_eV": 0.1, "onset_of_direct_absorption_at_10_per_μm_eV": 2.28, "direct_absorption_at_589_nm_per_μm": 4.0, "efficiency_of_an_ideal_solar_cell_0.5_μm_thick_by_direct_absorption_percent": 21.1}, "structure": {"cell": {"a": 8.065, "b": 13.967, "c": 8.69, "beta": 108.03}, "sites": [["Ba", "4i", 0.2588, 0, 0.802], ["Ba", "8j", 0.2282, 0.1624, 0.1973], ["Rh", "2a", 0, 0, 0], ["P", "4g", 0, 0.3335, 0], ["I", "2d", 0, 0.5, 0.5], ["I", "4h", 0, 0.1688, 0.5]], "relaxed_in": "r²SCAN+rVV10", "starting_structure": "a calculated one from the Alexandria database"}, "ground_state": {"method": "r²SCAN+rVV10", "program": "dft", "energy_above_hull_meV_per_atom": 0, "magnetic_order": "none"}, "notes_on_the_results": {"notes": ["Every transition is moved up by 0.20 eV, which makes the least direct gap 1.97 eV, as in HSE06. The band gap in HSE06 is 1.92 eV, and without phonons nothing is absorbed between the two.", "The transition across r²SCAN+rVV10's least direct gap, at the zone-boundary point k = (0, 1, 0.5), is weak: its Kane energy 2|p|²/m is 0.04 eV, as a mean over polarisations. The first transition at that point whose mean Kane energy is 1 eV or more lies 0.49 eV higher.", "The polarisations' onsets lie close together: their spread, from where one reaches 1 per μm to where all do, is 0.08 eV.", "Up to 9 eV, the mean ε₂, smoothed by 0.1 eV, has peaks of 12 at 2.6 eV and 5.6 at 4.7 eV.", "Light of 589 nm lies above the direct gap, so the index there is the real part of a complex one, which we haven't tested and which can change fast with the wavelength. The mean index rises by 0.3379 from 656 to 486 nm, for an Abbe number of 7.4, which doesn't count, since the crystal absorbs at or near those wavelengths.", "Sunlight (AM1.5G) offers 16.4 mA/cm² above the band gap of 1.92 eV, of which a film 500 nm thick on a mirror, with no reflection at its front, absorbs 14.2. With only the radiative loss of a perfect absorber with that gap, a film's efficiency would be 21.1%."]}, "run_times": {"this_property": ["HSE06 single point with band energies (12 atoms, 3×3×3 k-mesh, bands at 9 k-points): 61 s on 16 vCPUs (Intel Xeon).", "r²SCAN+rVV10 single point with independent-particle optics (12 atoms, 36 k-points, 182 bands, k·p interpolation between the k-points): 3.4 min on 4 vCPUs (Intel Xeon).", "r²SCAN+rVV10 single point with independent-particle optics (12 atoms, 36 k-points, 1 k-point for the optics, 61 empty bands): 1.7 min on 4 vCPUs (Intel Xeon).", "Together these used 37 vCPU-minutes."]}}